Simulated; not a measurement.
{"formula": "Na5Dy4Si4O16F", "space_group": "I-4", "property": "electronic permittivity and Born charges", "method": {"name": "HSE06 perturbation theory, with the ions held, on the structure from r²SCAN", "program": "our DFT code", "known_error": "In our tests of HSE06 on 19 crystals without moments, the electronic permittivity was typically 2% from the measured one, and at worst 35% too low, but no tested crystal had 4f in the core."}, "notes": ["The indices and the reflectance, at normal incidence, hold well below the gap and above the vibrations, and the polarisability is by Clausius and Mossotti's relation. A single permittivity is a mean over directions, and the single index and the reflectance follow from the mean electronic permittivity. The principal indices are listed lowest first, and the birefringence is their spread.", "Tensors have x along a and y in the plane of a and b, and a Born tensor is that of the atom at its site's listed position, with a row for each direction of the field. An element's sites are numbered in the structure's order.", "The structure's stability wasn't tested in HSE06.", "The remaining notes are on the crystal's structure and ground state.", "Dy is calculated as trivalent, with its 4f electrons held in the core, so their moment and levels are left out. Its PAW file is pslibrary's, regenerated with an added f projector that was set by agreement with VASP.", "The gap in r²SCAN is usually too narrow, but the 4f levels that are left out, above all Pr's and Tb's, can really lie inside a wide gap, and make the real one narrower still."], "structure": {"cell": {"a": 11.538, "c": 5.396}, "sites": [["Na", "2a", 0, 0, 0], ["Na", "8g", 0.0891, 0.3946, 0.4897], ["Dy", "8g", 0.1155, 0.8179, 0.4759], ["Si", "8g", 0.1039, 0.247, 0.9888], ["O", "8g", 0.0336, 0.2071, 0.7414], ["O", "8g", 0.0488, 0.1853, 0.2322], ["O", "8g", 0.1097, 0.3873, 0.0179], ["O", "8g", 0.2034, 0.7636, 0.0676], ["F", "2b", 0, 0, 0.5]], "relaxed_in": "r²SCAN", "starting_structure": "a calculated one from the Materials Project"}, "values": {"electronic_permittivity": 2.88, "refractive_index": 1.7, "principal_refractive_indices": [1.693, 1.693, 1.705], "birefringence": 0.012, "reflectance_below_the_gap": 0.067, "electronic_polarisability_Å3_per_formula_unit": 33.0, "electronic_permittivity_tensor": [[2.87, 0, 0], [0, 2.87, 0], [0, 0, 2.91]], "born_charges_e": [{"site": "Na1", "mean": 1.13, "tensor": [[1.13, 0.02, 0], [-0.02, 1.13, 0], [0, 0, 1.13]]}, {"site": "Na2", "mean": 1.14, "tensor": [[1.16, 0.05, -0.01], [0.07, 1.17, 0.01], [-0.01, 0.01, 1.08]]}, {"site": "Dy", "mean": 3.68, "tensor": [[4.02, -0.16, -0.17], [-0.15, 3.44, -0.01], [-0.05, -0.05, 3.59]]}, {"site": "Si", "mean": 2.94, "tensor": [[2.79, 0.43, -0.03], [0.38, 2.67, 0.07], [-0.09, 0.02, 3.37]]}, {"site": "O1", "mean": -2.01, "tensor": [[-2.27, -0.05, -0.53], [-0.07, -1.35, -0.41], [-0.49, -0.4, -2.4]]}, {"site": "O2", "mean": -1.99, "tensor": [[-2.14, -0.14, 0.37], [-0.08, -1.39, 0.41], [0.38, 0.44, -2.44]]}, {"site": "O3", "mean": -1.78, "tensor": [[-1.88, -0.15, -0.02], [-0.14, -2.11, -0.07], [0, -0.1, -1.36]]}, {"site": "O4", "mean": -1.91, "tensor": [[-1.83, 0.24, 0.33], [0.19, -2.03, 0.04], [0.36, 0.01, -1.89]]}, {"site": "F", "mean": -1.4, "tensor": [[-1.64, -0.05, 0], [0.05, -1.64, 0], [0, 0, -0.92]]}]}, "ground_state": {"method": "r²SCAN", "program": "our DFT code", "energy_above_hull_meV_per_atom": 0, "magnetic_order_without_4f_moments": "none"}, "run_times": {"this_property": ["Our DFT code, HSE06 single point (30 atoms, 3×3×3 k-mesh): 3.0 min on 16 vCPUs (Intel Xeon).", "Our DFT code, HSE06 DFPT permittivity and Born charges with their ground state (30 atoms, 3×3×3 k-mesh): 8.1 min on 32 vCPUs (Intel Xeon).", "Together these used 5.1 vCPU-hours."]}}